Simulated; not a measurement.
{"formula": "Ba2PrPaO6", "space_group": "P2_1/c", "property": "band gap", "method": {"name": "HSE06, without phonons or spin–orbit coupling, but for the values that name the coupling", "program": "our DFT code", "known_error": "In our three tests on gaps that end in an empty f level, HSE06 without spin–orbit coupling lay 0 to 1.1 eV above the measured optical gap."}, "notes": ["Real 4f levels can lie within the gap, and absorb light below it.", "Coordinates of k are in the reciprocal axes of the conventional cell.", "The remaining notes are on the crystal's structure and ground state.", "Few compounds of Pa have been made, so a missing competing phase is likelier than usual.", "Pr is calculated as trivalent, with its 4f electrons held in the core, so their moment and levels are left out. Its PAW file is pslibrary's, regenerated with an added f projector that was set by agreement with VASP.", "Pr's filled 4f level can really lie above the anions' bands, and narrow the gap greatly. Pr₂O₃'s measured optical gap is 3.9 eV (quoted by Boust et al., arXiv:2110.00400), while in our test HSE06 gave 5.3 with Pr's 4f shell frozen.", "The ground state's values with spin–orbit coupling are our DFT code's without it, plus the changes that VASP finds in r²SCAN, since our DFT code can't add it with our PAW files that hold 4f electrons in the core."], "caution": "The crystal's structure or ground state is in some doubt; see the notes after the results.", "values": {"band_gap_eV": 5.37, "gap_type": "indirect", "valence_top_at": "Γ", "conduction_bottom_at": "zone-boundary point k = (0.5, 0, 0)", "least_direct_gap_eV": 5.51, "least_direct_gap_at": "zone-boundary point k = (0.5, 0.5, −0.5)", "band_gap_with_spin_orbit_eV": 4.95, "least_direct_gap_with_spin_orbit_eV": 5.09}, "structure": {"cell": {"a": 6.292, "b": 6.326, "c": 10.884, "beta": 125.16}, "sites": [["Ba", "4e", 0.2586, 0.0297, 0.7499], ["Pr", "2a", 0, 0, 0], ["Pa", "2d", 0.5, 0, 0.5], ["O", "4e", 0.1745, 0.0257, 0.2625], ["O", "4e", 0.272, 0.7023, 0.0456], ["O", "4e", 0.348, 0.2251, 0.0494]], "relaxed_in": "r²SCAN", "starting_structure": "a calculated one from the Alexandria database"}, "ground_state": {"method": "r²SCAN", "program": "our DFT code", "energy_above_hull_meV_per_atom": 0, "band_gap_eV": 3.83, "band_gap_with_spin_orbit_eV": 3.4, "magnetic_order_without_4f_moments": "none"}, "notes_on_the_results": {"notes": ["The gap with spin–orbit coupling is HSE06's, less the 0.42 eV that the coupling takes from the gap in VASP's r²SCAN on this structure. That is only an estimate, and may be too wide, since VASP's band edges weren't searched for. The least direct gap with it is estimated in the same way. The coupling can't be added in our DFT code, since our PAW files with 4f electrons in the core are only scalar-relativistic.", "The remaining notes are on the crystal's structure and ground state.", "The ground state's band edges weren't searched for again with spin–orbit coupling, so its gap with that may be too wide."]}, "run_times": {"this_property": ["Our DFT code, HSE06 single point with band energies (20 atoms, 18 k-points, bands at 7 k-points): 3.7 min on 16 vCPUs (Intel Xeon)."]}}